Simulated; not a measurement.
{"step": "CHNH2* → CHNH* + H*", "face": "NiSi₂(111)", "about": "Part of a network of reactions for the thermal atomic layer deposition of NiSi2 on itself. The slab was cut from the crystal at rev-vdW-DF2's lattice (a = 5.437 Å), and is 10.9 Å thick, with its lowest 50% of atoms held and Si outermost. In rev-vdW-DF2 it had the lowest surface energy of 18 endings of 9 low-index faces that aren't polar, each in its smallest cell, at chemical potentials midway between those of the film's equilibria with its two neighbouring solids. In rev-vdW-DF2's tests of this slab with Cl, CO and an adatom, a finer k-mesh than the energies' moved an energy of adsorption by up to 0.02 eV (2.5%), a wider cell (where the site was the same) by 0.009 eV (1.1%), and more held layers by 0.01 eV (1.2%), where the percentages are of those energies' mean size.", "method": "Plane-wave PAW DFT in our DFT code. rev-vdW-DF2 made the structures and vibrations, from starts that learned potentials proposed, and r²SCAN+rVV10, optB88-vdW and RPBE are single points on those structures. optB88-vdW is close kin to rev-vdW-DF2, so their agreement shows little, and RPBE has no dispersion, so it binds large fragments too weakly. A star marks what is adsorbed. Each fragment is alone in its cell on a clean face, where a film that grows is crowded and rough. Energies are electronic, with no zero-point energy unless they say so. The slab is Ni36Si72, with its lowest 54 atoms held, in a cell of 1.15 nm² by 27.5 Å, with a dipole correction. Its k-mesh is 2×2 shifted for structures and 3×3 shifted for energies, which are extrapolated from a Gaussian smearing of 0.2 eV. Each energy had a search for lower electronic states. rev-vdW-DF2's also tested for a magnet, and the other methods have spin only where it found one. Wavenumbers are with the slab held still, so by the reduced mass the stretch of a bond to one of its atoms is too low, by up to about half where that atom is much the lighter. Reactants and products are each at their lowest found, and apart, from runs that aren't among those timed here. Atoms count as bonded within 1.22 times the sum of their covalent radii plus 0.1 Å, and hollows of different stacking aren't told apart.", "search": "The learned potential PET-MAD began 18 scans and 40 guesses with the bonds half made, and refined the lowest, which it also tried at 24 other places. Another learned potential climbed from 32 copies of the lowest tops. DFT tried 2 of the lowest paths, and a lower one may exist. Moves between sites and conformers are taken to be faster than the step. One calculator jumped between all these structures, which is the likely cause of any warning on its trajectory's energy.", "known_errors": ["Against 15 barriers of small molecules on Ru, Rh, Ir and NiAl, derived from measurements (three are those of functionals that match molecular beams, one of them RPBE), the mean absolute error was 0.41 eV (46% of the mean size) in rev-vdW-DF2, 0.50 (55%) in r²SCAN+rVV10, 0.35 (39%) in optB88-vdW and 0.16 (18%) in RPBE. On average rev-vdW-DF2 put the 7 from the gas 0.56 eV (77%) too low, the 5 splittings on the surface 0.29 eV (31%) too low and the 3 recombinations 0.28 eV (22%) too high. In rev-vdW-DF2, 29 differences between them of over 0.2 eV (0.87 on average) were 58% off, and 86% had the right sign. So rev-vdW-DF2 missed our pass mark (0.2 eV and 25%, with differences under 50% off and 85% right in sign). RPBE met it. Trends between faces are barely tested. No measured case had a halogen, a precursor or a large ligand, or was on Mo or a silicide.", "A random 162 steps were searched again on PET-MAD alone, about three times as hard and from another seed. In rev-vdW-DF2 its top was over 0.1 eV lower (about 14% of a typical barrier) in 24, and that much higher in 11. Only 10 of the lower ones were converged saddles that lead to the products, and those were at most 0.5 eV lower.", "As a test of the program alone, VASP made r²SCAN+rVV10 single points on the same structures for 1099 steps of smaller fragments without spin. Its barriers differed from our DFT code's by a mean 0.004 eV (0.6% of their mean size), and by at most 0.03."], "outcome": "The top is a saddle that was converged on DFT's forces, with a negative curvature along its mode. DFT relaxations from its two sides gave the structures before and after it. Those could stop at 0.05 eV/Å, so either may be a shelf and no true minimum.", "top_above_the_reactants_eV": {"rev-vdW-DF2": 0.75, "r²SCAN+rVV10": 0.78, "optB88-vdW": 0.72, "RPBE": 0.74, "range": "0.06 eV, 8% of their mean size (0.06 eV without RPBE)"}, "reaction_energy_eV": {"rev-vdW-DF2": -0.06, "r²SCAN+rVV10": -0.11, "optB88-vdW": -0.09, "RPBE": 0.08, "range": "0.19 eV, of values near zero (0.05 eV without RPBE)", "signs": "differ, but only by RPBE's"}, "rates": {"about": "By transition-state theory, at kT/h over the highest in free energy of the top and the two sides, with no tunnelling, diffusion or count of equivalent paths. Where two fragments meet, a constant is per site, and is to be multiplied by both coverages. The adsorbate's atoms vibrate harmonically on a rigid slab, with imaginary modes and those under 50 cm⁻¹ raised to that, which understates the entropy of what is loosely bound.", "°C": [200, 300, 400], "forward": {"rev-vdW-DF2_zero_point_change_to_the_top_eV": -0.2, "rev-vdW-DF2_prefactor_over_the_top_at_300_°C_per_s": "3.7e+12", "log10_rate_constant_per_s": {"rev-vdW-DF2": [6.7, 7.7, 8.5], "r²SCAN+rVV10": [6.3, 7.4, 8.2], "optB88-vdW": [6.9, 8.0, 8.7], "RPBE": [6.7, 7.8, 8.5], "range": [0.6, 0.6, 0.5], "range_without_RPBE": [0.6, 0.6, 0.5]}}, "backward": {"rev-vdW-DF2_zero_point_change_to_the_top_eV": -0.06, "rev-vdW-DF2_prefactor_over_the_top_at_300_°C_per_s": "2.9e+13", "log10_rate_constant_per_s": {"rev-vdW-DF2": [5.4, 6.9, 7.9], "r²SCAN+rVV10": [4.6, 6.2, 7.3], "optB88-vdW": [5.4, 6.9, 7.9], "RPBE": [7.0, 8.2, 9.0], "range": [2.4, 2.0, 1.7], "range_without_RPBE": [0.8, 0.7, 0.6]}}}, "in_rev-vdW-DF2": {"apart": {"CHNH2*": "C to 1 Si", "CHNH*": "C to 1 Ni and 1 Si; N to 1 Si", "H*": "H to 1 Si"}, "along_the_path": {"before": {"eV_against_the_top_on_the_structures_mesh": -0.8, "parting_N3–H4_Å": 1.03, "bonded": "C to 1 Si"}, "top": {"eV_against_the_top_on_the_structures_mesh": 0.0, "parting_N3–H4_Å": 1.49, "bonded": "C to 1 Si; H to 1 Si"}, "after": {"eV_against_the_top_on_the_structures_mesh": -0.44, "parting_N3–H4_Å": 3.03, "bonded": "C to 1 Si; H to 1 Si"}}, "at_the_top": {"bonds_to_the_slab_Å": {"C1–Si(s)": [1.9], "H4–Si(s)": [1.67]}, "own_bonds_Å": {"C1–H2": 1.1, "C1–N3": 1.3, "N3–H5": 1.03}, "bader_charge_e": -0.85, "bader_charges_e": {"C1": -0.05, "H2": 0.04, "N3": -1.06, "H4": -0.14, "H5": 0.35}, "work_function_eV": {"clean": 4.74, "with_it": 4.29}, "largest_move_of_a_slab_atom_Å": 0.15, "wavenumbers_cm-1": "1013i 75 157 259 372 512 589 817 943 1075 1186 1301 1480 2925 3335", "structure_Å": "C1 0.00 0.00 1.83; H2 -0.23 -0.84 2.51; N3 -0.03 1.23 2.25; H4 -0.84 2.21 1.47; H5 -0.31 1.34 3.24; Si(s) 0.38 -0.42 0.02; Si(s) -1.49 2.82 0.05"}}, "run_times": ["a search for a fragment's poses with the learned potential PET-MAD (113 atoms): 513 s on 16 vCPUs (Intel Xeon).", "a search for a step's saddles with the learned potential PET-MAD (113 atoms): 1,624 s on 16 vCPUs (AMD EPYC).", "rev-vdW-DF2 search for a saddle and its ends in our DFT code, with the learned potential PET-MAD choosing the steps (113 atoms): 704 s on 16 vCPUs (AMD EPYC).", "rev-vdW-DF2 relaxation of a slab in our DFT code (108 atoms): 33 s on 16 vCPUs (AMD EPYC).", "rev-vdW-DF2 single point on a slab in our DFT code, with a search for lower electronic states, 3 runs (108 to 113 atoms): 26 to 305 s each on 16 vCPUs (AMD EPYC).", "r²SCAN+rVV10 single point on a slab in our DFT code, with a search for lower electronic states, 2 runs (108 to 113 atoms): 128 to 435 s each on 16 vCPUs (AMD EPYC, Intel Xeon).", "optB88-vdW single point on a slab in our DFT code, with a search for lower electronic states, 2 runs (108 to 113 atoms): 47 to 58 s each on 16 vCPUs (AMD EPYC).", "RPBE single point on a slab in our DFT code, with a search for lower electronic states, 2 runs (108 to 113 atoms): 45 to 129 s each on 16 vCPUs (AMD EPYC, Intel Xeon).", "searches for saddles and their ends with a learned potential, and not DFT (113 atoms): 22 s on one shared H100.", "rev-vdW-DF2 force constants of an adsorbate by finite differences in our DFT code (113 atoms): 414 s on 16 vCPUs (AMD EPYC)."]}